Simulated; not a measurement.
{"formula": "K2IrF6", "space_group": "P-3m1", "property": "band gap", "method": {"name": "HSE06, without phonons or spin–orbit coupling", "program": "dft", "known_error": "In our one test on a magnet of a 4d or 5d metal HSE06's gap was about 2 eV wider than the measured one, and in 44 magnetic insulators of 3d metals it missed by 0.7 eV on average."}, "notes": ["Whether the gap is direct is judged in the zone of the magnetic cell, which is twice as large as the crystal's primitive cell and folds its bands.", "Spin–orbit coupling, which is left out, may change this gap.", "An atomic sphere holds only a third to three quarters of a 4d or 5d ion's spin.", "The remaining notes are on the crystal's structure and ground state.", "The magnetic orders were compared without spin–orbit coupling, which is strong on Ir, and can change which is lowest.", "r²SCAN can choose the wrong magnetic order, or give one to a crystal that really has none."], "caution": "The crystal's structure or ground state is in some doubt; see the notes after the results.", "values": {"band_gap_eV": 2.14, "gap_type": "indirect, but nearly direct", "least_direct_gap_eV": 2.16, "band_gap_with_spin_orbit_eV": null, "sizes_of_the_largest_moments_within_atomic_spheres_μB": {"Ir": 0.55}}, "structure": {"cell": {"a": 5.766, "c": 4.583}, "sites": [["K", "2d", "1/3", "2/3", 0.2863], ["Ir", "1a", 0, 0, 0], ["F", "6i", 0.1637, 0.8363, 0.7693]], "relaxed_in": "r²SCAN", "starting_structure": "a measured one from the Crystallography Open Database"}, "ground_state": {"method": "r²SCAN", "program": "dft", "energy_above_hull_meV_per_atom": 0, "band_gap_eV": 0.55, "band_gap_with_spin_orbit_eV": 0.41, "magnetic_order": "antiferromagnetic"}, "notes_on_the_results": {"notes": ["HSE06 with spin–orbit coupling isn't set up here for magnets. The change that the coupling makes in r²SCAN would leave a gap of 1.99 eV, but what it does to this partly filled shell there needn't hold in HSE06.", "The remaining notes are on the crystal's structure and ground state.", "Learned potentials relaxed some other structures of this formula and put them higher, and DFT didn't calculate them, so one may still be lower.", "Spin–orbit coupling takes the ground state's largest spin moment from 0.52 to 0.26 μB."]}, "run_times": {"this_property": ["HSE06 single point with band energies (18 atoms, 36 k-points, bands at 3 k-points, spin-polarised): 40 s on 16 vCPUs (AMD EPYC)."]}}